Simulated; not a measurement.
{"formula": "Y2GeSi2", "space_group": "Immm", "property": "electric field gradients and quadrupole couplings", "method": {"name": "r²SCAN", "program": "dft", "known_error": "In our tests on 74 crystals, 83 quadrupole couplings of various elements lay typically 10% from the measured ones, and within 25% four times in five, though small ones can be far off."}, "notes": ["The gradients are for atoms at rest. Vzz is the tensor's principal value of largest size. A coupling is the size of eQVzz/h, for the isotope's tabulated quadrupole moment Q (Stone, IAEA, INDC(NDS)-0833, 2021)."], "caution": "Some of these results are doubtful; see the notes after them.", "values": {"sites": {"Y": {"Vzz_1e21_V_per_m2": 2.3, "asymmetry": 0.64}, "Ge": {"Vzz_1e21_V_per_m2": -16.3, "asymmetry": 0.75, "Vzz_axis": "along c", "isotope": "73Ge", "quadrupole_coupling_size_MHz": 77.3, "highest_NQR_line_MHz": 12.3}, "Si": {"Vzz_1e21_V_per_m2": -4.62, "asymmetry": 0.43}}}, "structure": {"cell": {"a": 4.017, "b": 6.148, "c": 8.399}, "sites": [["Y", "4i", 0, 0, 0.2752], ["Ge", "2b", 0, 0.5, 0.5], ["Si", "4g", 0, 0.3063, 0]], "relaxed_in": "r²SCAN", "starting_structure": "a calculated one from the Alexandria database"}, "ground_state": {"method": "r²SCAN", "program": "dft", "energy_above_hull_meV_per_atom": 49, "magnetic_order": "none"}, "notes_on_the_results": {"notes": ["By Löwdin's projections, Ge's p orbital along the axis of Vzz holds 1.16 electrons, and the two across it 0.80 each on average. These counts move charge from anions to cations, so they compare only between sites with like neighbours, and to about 0.03 electron. In our tests such counts followed large changes of a gradient, but not always those of about 10%.", "At Y and Si, a coarser mesh of k-points may change the gradient by up to a quarter, or by 0.04 × 10²¹ V/m² where it is small."]}, "run_times": {"this_property": ["r²SCAN single point with electric field gradients (5 atoms, 4,000 k-points): 16 s on 16 vCPUs (Intel Xeon).", "r²SCAN single point with electric field gradients (5 atoms, 1,944 k-points): 22 s on 4 vCPUs (Intel Xeon).", "r²SCAN single point (5 atoms, 768 k-points): 27 s on 4 vCPUs (Intel Xeon).", "Together these used 7.5 vCPU-minutes."]}}